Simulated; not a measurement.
{"formula": "Co2P2O7", "space_group": "P-1", "property": "relaxed structure and formation energy", "method": {"name": "r²SCAN+U (U = 2.3 eV on Co)", "program": "dft", "known_error": "On oxides and halides with a U in our tests, it missed measured formation enthalpies by 0.03 eV per atom and volumes by 1% on average. Its competing phases and elements may have used any of our builds. Put on one zero, their energies agreed within 0.13 meV per atom in nine of ten, but about one magnetic run in fifty ended in another state."}, "notes": ["A learned potential took the relaxation's first steps, and DFT finished it. No distortion of lower symmetry was looked for, except any that an order of spins or orbitals brings, so the crystal may be unstable against one.", "The hull is built from a list of measured and predicted phases of these elements, in the same method. Most of those were relaxed by a learned potential and then loosely by DFT, which in a few left the potential's cell as it was.", "The energies of the metals with a U, and of O₂, F₂ and Cl₂, each have a shift that is fitted to measured formation enthalpies.", "A label such as O1 counts that element's sites, in the structure's order.", "The crystal's structure is within 0.1 Å of space group C2/m.", "The formation energy is relative to Co's fitted energy, black P (measured enthalpies usually start from red P or else from white P, which lies higher) and O₂'s fitted energy.", "Its gap is called direct or indirect in the zone of the magnetic cell, which is twice as large as the crystal's primitive cell and folds its bands.", "In our tests on oxides, the gap in r²SCAN with a U missed measured ones by 0.5 eV on average, and was about as often too wide as too narrow.", "r²SCAN+U can choose the wrong magnetic order, or give one to a crystal that really has none.", "With a U, an order of the d orbitals can distort a crystal far more than it really does."], "caution": "Some of these results are doubtful; see the notes after them.", "structure": {"cell": {"a": 4.496, "b": 5.278, "c": 5.306, "alpha": 103.89, "beta": 97.86, "gamma": 98.05}, "sites": [["Co", "2i", 0.4953, 0.3082, 0.6871], ["P", "2i", 0.0926, 0.7794, 0.7838], ["O", "1a", 0, 0, 0], ["O", "2i", 0.2126, 0.379, 0.376], ["O", "2i", 0.2757, 0.6174, 0.9259], ["O", "2i", 0.2803, 0.9233, 0.6241]], "relaxed_in": "r²SCAN+U (U = 2.3 eV on Co)", "before_relaxation": {"source": "a calculated one from the Materials Project", "space_group": "C2/m", "cell": {"a": 6.593, "b": 8.42, "c": 4.537, "beta": 103.26}, "sites": [["Co", "4g", 0, 0.3122, 0], ["P", "4i", 0.2168, 0, 0.4061], ["O", "2c", 0, 0, 0.5], ["O", "4i", 0.3775, 0, 0.7117], ["O", "8j", 0.2253, 0.152, 0.2215]]}}, "values": {"formation_energy_eV_per_atom": -2.125, "energy_above_hull_meV_per_atom": 8, "band_gap_eV": 3.71, "gap_is_direct": false, "least_direct_gap_eV": 3.77, "density_g_per_cm3": 4.07, "volume_Å3_per_atom": 10.83, "magnetic_order": "antiferromagnetic", "kind_of_order_is_decided_in_this_method": true, "net_moment_μB_per_formula_unit": 0.0, "dimensions_of_bonding": 3, "is_polar": false, "nearest_neighbours_Å": {"P–O": 1.52, "Co–O": 2.05}, "neighbours": {"Co": "6 O at 2.05 to 2.25 Å", "P": "4 O (2 at 1.52, 1 at 1.53 and 1 at 1.57 Å)", "O1": "2 P at 1.57 Å (180° apart)", "O2": "1 P at 1.52 Å and 2 Co at 2.08 Å", "O3": "1 P at 1.52 Å and 2 Co at 2.09 and 2.25 Å", "O4": "1 P at 1.53 Å and 2 Co at 2.05 and 2.25 Å"}, "shortest_distances_of_other_pairs_Å": {"Co–Co": 3.16}, "lowest_mixture_of_other_formulas": [{"formula": "Co3(PO4)2", "space_group": "P2_1/c", "share_of_atoms": 0.591, "formation_energy_eV_per_atom": -2.041, "structure_is_from": "the Materials Project"}, {"formula": "CoP2O6", "space_group": "C2/c", "share_of_atoms": 0.409, "formation_energy_eV_per_atom": -2.231, "structure_is_from": "the Materials Project"}], "energy_above_that_mixture_meV_per_atom": -7}, "measured": ["Measured on Co2P2O7 (P21/c): volume 10.72 Å³/atom (293 K, diffraction).", "Measured on Co2P2O7 (P21/c): volume 10.95 Å³/atom (diffraction).", "Measured on Co2P2O7 (P21/c): volume 10.99 Å³/atom (173 K, diffraction)."], "notes_on_the_results": {"notes": ["The crystal's relaxation began in space group C2/m with 11 atoms in the primitive cell, and didn't keep that symmetry.", "Through its 6 O, Co shares edges with 3 Co, and corners with 6 P. Through its 4 O, P shares corners with 6 Co and 1 P (P–O–P 180°).", "The crystal lies 8 meV per atom above another structure of this formula, a measured one (COD 2006658) in space group P2_1/c. That structure has a formation energy of −2.133 eV per atom and 10.8 Å³ per atom, and is listed with 22 atoms in its primitive cell. On its own mesh of k-points, that structure's gap is 3.8 eV in r²SCAN+U (a full calculation may find another magnetic order, and a gap that differs by about 1 eV).", "Occupations of the d shells' natural orbitals, out of 1 for each spin, with U = 2.3 eV on Co: Co, majority 1.00 × 4, 0.99 and minority 1.00, 0.99, 0.10, 0.08, 0.03.", "The electrons with a U may settle in several states, and this is the lowest that a search found in this cell. The orbitals with a U have less symmetry than the starting structure, and the atoms were free to follow."]}, "run_times": {"relaxation_and_ground_state": ["The learned potential PET-OMat, first guess at the structure, which DFT may not use (11 atoms): 9 s on 4 vCPUs (Intel Xeon).", "r²SCAN+U single point, 13 runs: from 10 s (11 atoms, 80 k-points, spin-polarised) to 28 s (11 atoms, 96 k-points, spin-polarised, light settings) on 4 vCPUs (AMD EPYC), summing to 3.5 min.", "r²SCAN+U single point, 15 runs (22 atoms, spin-polarised): from 5 s (48 k-points, light settings) to 32 s (168 k-points) on 16 vCPUs, summing to 2.5 min.", "r²SCAN+U search for the lowest filling of the orbitals, 3 runs (spin-polarised, light settings): from 18 s (22 atoms, 12 k-points) to 55 s (11 atoms, 24 k-points) on 4 vCPUs (AMD EPYC), summing to 96 s.", "r²SCAN+U relaxation, 6 runs (spin-polarised): from 10 s (11 atoms, 96 k-points, 3 steps) to 45 s (22 atoms, 168 k-points, 5 steps) on 16 vCPUs, summing to 2.6 min.", "r²SCAN+U single point with band energies, 3 runs (22 atoms, 168 k-points, spin-polarised): from 21 s (bands at 30 k-points) to 50 s (bands at 52 k-points) on 16 vCPUs, summing to 1.9 min.", "Together these used 2.2 vCPU-hours."]}}